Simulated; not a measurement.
{"film": "amorphous In–Ga–Zn oxide (In:Ga:Zn = 1:1:2)", "defect": "one added H", "method": "Plane-wave PAW DFT in VASP 6.6.1, with the potentials In_d, Ga_d_GW, Zn, O and H, at 450 eV, in a periodic amorphous cell of about 72 metal atoms, made self-consistent at the one k-point (¼, ¼, ¼). Each run begins with a rough one in PBEsol, which in a charged cell gives a BRMIX warning, as it starts from neutral atoms. Every run is a single point at a structure that r²SCAN relaxed in our DFT code, in a cell that a learned potential had quenched. A defect's structure is a minimum from a search about one site. It needn't be the lowest there, nor its charge the stable one. The cell has one defect for about 100 O, and a uniform background cancels any charge. Its O are matched to the perfect film's by the least movement, which also names any vacant site, and a distance from the defect is from the nearest of that site and its H. r²SCAN and LAK are meta-GGAs, and HSE06 is a screened hybrid. A shift is a core electron's binding energy, as XPS sees it, less its element's mean in the perfect cell. An initial-state shift has no hole, and is that of the depth of r²SCAN's 1s level, for the metals too. A shift with the hole comes from the cost in total energy of taking an electron from one atom's O 1s, In 3d, Ga 2p or Zn 2p shell and out of the cell, while the valence electrons relax, without spin, and the atoms and the other core electrons are held. That cost less the 1s level's depth is set against its mean over eight O, or two atoms of that metal, drawn at random from the perfect cell, and the difference is added to the initial-state shift. A defect's cell is aligned with the perfect one on the levels of the half of the atoms that lie furthest from the defect. The atoms described are any hydroxyl's O, the nearest metal to any H on metal and, where electrons are trapped, the nearby metal or pair of metals whose spheres gain most s electrons in r²SCAN. Beside an H, those must also match the metals that hold the electrons in our DFT code. If that leaves no O or no metal, the most changed one is added, which is that within 4 Å whose 1s level the defect moves most, up or down. In, Ga and Zn count as bonded to O within 2.65, 2.35 and 2.5 Å, and to H within 2.45, 2.2 and 2.25, and H to O within 1.3.", "film's_making": "The film is modelled by 8 cubic, periodic and stoichiometric cells of 162 atoms, with no surface and no hydrogen of their own. A learned potential cooled each from a melt, at 30 K/ps from 1,900 to 700 K, at no pressure. Most compositions were cooled more slowly, but those like this one then tend to crystallise. r²SCAN relaxed the cells to zero pressure, though a cube keeps a shear stress of about 1 GPa, and aged them: it put a vacancy (neutral, and +2) or a proton at each O, or a hydride beside each metal atom, relaxed, undid that and relaxed again, and kept any form that was over 0.04 eV lower with no O–O or metal–metal bond. A wider search can still find lower ones. A sputtered or ALD film isn't made so, and its structure may differ.", "known_errors": "An initial-state shift can have the wrong sign beside a defect: in our first 450 or so defects, r²SCAN's hole added 0.4 to 1.0 eV at a hydroxyl, and took 0.3 to 1.0 eV from a metal with trapped electrons, 0.2 ± 0.1 from a hydride's metal and 0.1 ± 0.2 from an O beside a vacancy. Beside a charged defect that was alone, with no free carriers, the shifts would be roughly 0.2 eV higher for each positive charge and lower for each negative one, which can be 100% of them, and that isn't added. The few drawn atoms leave the zero of the shifts with a hole unsure by about 0.04 eV, or 8% of a shift of 0.5 eV. In five defects' cells, a cutoff of 600 eV or four k-points moved r²SCAN's shifts by at most 0.01 eV, or 2% of their mean size. Between gases, such shifts were within about 5% of those of PySCF with all electrons, though each metal had only two or three gases. No larger cell was tried, and no second code has repeated a film.", "lab_check": "Against hydroxyls' measured O 1s shifts in eight crystalline hydroxides and oxyhydroxides, r²SCAN's were 14% (0.16 eV) off on average, mostly too small, which passes our bar of 25%. LAK's and HSE06's were 12% off. In amorphous InGaZnO₄, ZnGa₂O₄ and ZnAl₂O₄, seven separations of O 1s from a metal's line, less the same in that metal's own oxide, were 92% (0.23 eV) off in r²SCAN, which misses that bar, though the sources themselves scatter by 0.1 to 0.3 eV. The shifts of metal–metal bonds in GaSe and InSe had the right sign and were 33% too small, but are too few for a test. No shift at a vacancy or a hydride was checked.", "series": "XPS shifts: added H atoms in amorphous In–Ga–Zn oxide (In:Ga:Zn = 1:1:2)", "cell": {"name": "cell 7, site 89", "atoms_with_no_defect": "In18 Ga18 Zn36 O90", "side_Å": 12.91, "film's_density_g/cm³": 5.67}, "charge": "+1", "hydrogen_is": "a hydroxyl", "atoms_within_4_Å_of_the_defect_or_described_below,_by_their_numbers_in_this_cell,_xyz_in_Å": "H 162: 0.00 0.00 0.00; O 109: 0.97 -0.06 0.12; O 150: -1.59 0.25 0.80; Zn 70: 0.97 -1.71 1.26; Zn 37: 1.53 1.80 0.46; O 73: -1.64 -1.66 -1.45; Ga 30: -2.70 -0.69 -0.33; Zn 68: 2.62 -0.18 -1.58; Ga 23: -1.98 1.96 1.54; O 138: 1.79 -1.77 -2.02; O 131: -0.07 -1.51 2.92; O 130: 0.71 -3.30 0.21; O 89: -1.51 2.47 -1.78; O 136: -0.74 3.22 1.10; O 103: 1.63 1.90 2.42; In 11: -2.04 -0.86 2.72; O 120: 3.41 0.86 -0.04; Zn 71: -0.84 -3.38 -0.98; Zn 41: 1.30 0.18 3.43; O 92: 1.51 3.38 -0.63; In 9: -1.41 -1.21 -3.41; O 100: -0.24 0.37 -3.87; O 112: 2.55 -1.19 2.70; O 122: -2.01 1.16 3.22; O 99: -3.42 -1.66 1.14; O 152: -3.71 0.46 -1.35", "atoms": [{"line": "O 1s of atom 109", "is": "a hydroxyl's O", "neighbours_(and_how_many_O_each_metal_has)": "Zn at 1.97 Å (4 O), Zn at 2.00 Å (4 O), Zn at 2.38 Å (4 O); H at 0.982 Å", "from_the_defect_Å": 0.98, "in_the_perfect_film": "Zn at 1.88 Å (4 O), Zn at 1.98 Å (4 O), Zn at 2.01 Å (4 O), In at 2.27 Å (5 O)", "moved_from_there_Å": 0.68, "initial-state_shift_in_r²SCAN_eV": 0.46, "of_which_the_change_from_the_perfect_film_eV": 0.58, "shift_with_the_hole_eV": {"r²SCAN": 1.07, "LAK": 1.17, "HSE06": 1.08}}, {"line": "Zn 2p of atom 70", "is": "the most changed metal within 4 Å", "neighbours": "O at 1.92, 1.97, 2.00 and 2.21 Å; nearest metal Zn at 2.91 Å", "from_the_defect_Å": 2.33, "in_the_perfect_film": "O at 1.88, 1.97, 2.00 and 2.32 Å; nearest metal Zn at 3.08 Å", "moved_from_there_Å": 0.83, "initial-state_shift_in_r²SCAN_eV": 0.59, "of_which_the_change_from_the_perfect_film_eV": 0.39, "shift_with_the_hole_eV": {"r²SCAN": 0.54, "LAK": 0.57, "HSE06": 0.57}}], "other_atoms_within_4_Å": {"columns": "the atom (and its neighbours), its distance from the defect in Å, its initial-state shift in r²SCAN, and the change in that from the perfect film, in eV", "rows": ["O 150 (InGa2, was InGa2Zn) 1.79 -0.06 -0.26", "Zn 37 (4 O) 2.40 0.13 0.13", "O 73 (InGaZn) 2.75 0.24 -0.01", "Ga 30 (4 O) 2.80 0.28 -0.08", "Zn 68 (4 O) 3.07 0.40 0.11", "Ga 23 (4 O) 3.18 -0.12 -0.12", "O 138 (Zn3) 3.23 -0.57 0.16", "O 131 (InZn3) 3.28 0.58 0.16", "O 130 (Zn4) 3.39 0.03 0.17", "O 89 (In2Ga) 3.39 -0.04 -0.01", "O 136 (InGaZn) 3.48 -0.17 0.05", "O 103 (InZn3) 3.49 0.13 0.14", "In 11 (5 O) 3.51 0.62 -0.02", "O 120 (InGaZn2) 3.51 0.64 1.12", "Zn 71 (4 O) 3.62 -0.09 0.08", "Zn 41 (4 O) 3.67 0.42 0.31", "O 92 (In2Zn, was In2Zn2) 3.76 -0.16 0.01", "In 9 (4 O) 3.88 0.27 -0.07", "O 100 (In3) 3.89 -0.17 -0.06", "O 112 (InZn3, was InZn2) 3.90 0.72 0.97", "O 122 (In2Ga) 3.97 0.07 -0.03", "O 99 (In2GaZn) 3.97 0.94 0.06", "O 152 (Ga2Zn) 3.97 0.52 -0.04"]}, "initial-state_shifts_in_r²SCAN_of_the_cell's_89_O_other_than_a_hydroxyl's": {"mean_change_from_the_perfect_film_of_the_15_within_4_Å_eV": 0.16, "greatest_eV": {"here": 0.94, "at_the_same_sites_in_the_perfect_film": 0.88}, "number_over_+0.8_eV": {"here": 3, "at_the_same_sites_in_the_perfect_film": 2}}, "rough_addition_to_the_shifts_beside_the_defect_if_it_were_alone,_with_no_background_or_free_carriers,_as_a_point_charge_in_the_film's_calculated_static_permittivity_eV": 0.22, "mean_seconds_for_one_hole_on_16_vCPUs,_with_the_last_two_starting_from_r²SCAN's_orbitals": {"the start in PBEsol": 262, "r²SCAN": 448, "LAK": 506, "HSE06": 2828}, "run_times": ["r²SCAN ground state, with core levels and field gradients, in VASP, 2 runs (162 to 163 atoms): 632 to 710 s each on 16 vCPUs (AMD EPYC).", "single points with a core hole in r²SCAN, then LAK, then HSE06, in VASP, 2 runs (163 atoms): 3,444 to 4,647 s each on 16 vCPUs (AMD EPYC).", "LAK ground state, with core levels and field gradients, in VASP (163 atoms): 822 s on 16 vCPUs (AMD EPYC).", "HSE06 ground state, with core levels and field gradients, in VASP (163 atoms): 4,407 s on 16 vCPUs (AMD EPYC)."]}